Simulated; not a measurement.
{"title": "Diffusion of V through RhAl, by Al vacancies", "series": ["Guests in RhAl, on the Al site", "V in intermetallic compounds, on a host atom's site"], "method": "Plane-wave PAW DFT in our DFT code, in a neutral periodic cell of the ideal crystal, of fixed size, at 0 K, with no zero-point energy or spin–orbit coupling. The learned potential PET-OMat-S 1.0 proposed starting structures, and gives none of the values. r²SCAN relaxed them with quicker settings: a 2×2×2 k-mesh, a smearing of 0.2 eV, coarser grids, larger cores for a host's late metals, and plane waves that fade out around 390 eV. r²SCAN's energies are single points at those structures, on a 8×8×8 mesh (interpolated from a coarser one) with that cutoff at 450 eV and a search for lower electronic and magnetic states, and are extrapolated from a smearing of 0.1 eV to none. PBEsol, RPBE and optB86b-vdW gave single points on the coarse mesh, with spin only where r²SCAN has moments and with those structures stretched to each one's own lattice, and take r²SCAN's correction for the mesh.", "search": "The potential found 14 forms and tried 70 paths between them. r²SCAN then made 13 relaxations, screened the saddles that could matter by single points, and made 3 climbing-image elastic bands, from bent starts. No saddle's vibrations were calculated. The search allows one vacancy, within 5.4 Å of the guest, and at most one host atom on a wrong site, so it leaves out clusters of vacancies. This is diffusion through the perfect lattice, while in a real film grain boundaries are often much faster.", "definitions": "The migration barrier is the highest saddle of the lowest path found on which the guest can travel without end, over the defect's lowest form. The pair has to travel as a whole, so the vacancy must also get round the guest, or leave it and come back. A binding energy is positive where the two attract. The activation energies are the highest saddle over the lone guest on its site, with and without the cost of making the vacancy, and hold at low temperature while few guests are paired. But where a vacancy costs less than the binding energy, most guests on these sites are paired in equilibrium, so the one with equilibrium vacancies counts from the pair, and equals the migration barrier. Clusters aren't allowed for. A guest that prefers another sort of site has to pay that difference too. A removed host atom goes to a reservoir at either of two limits. Each is where the host meets that pure element (face-centred cubic Rh; face-centred cubic Al) or, if that comes first, where the other element's vacancies cost nothing. Each method has its own limits, which are named as in r²SCAN. These are outer bounds, which ignore antisites, the host's other compounds and any that the guest would form. A relaxation volume is by how much the defect would swell a free crystal, and directions are on the conventional cell's three axes.", "known_errors": "Against measurements, the main method's activation energies with equilibrium vacancies, taken at a pure element's chemical potential or midway between the two and not at these records' narrower limits, were 51% off on average (2.25 eV, and at worst 101% too high, for Mo in MoSi₂) for 10 cases in TiC, ZrC, NbC, NiAl, MoSi₂, TiSi₂, CoSi₂ and TiN, and 9 were too high. That misses our mark for the values. The other functionals erred alike. The cell's size and the search's limits explain a part. The rest, which wasn't tested, is probably that real samples are off stoichiometry, and diffuse by clusters of defects or along boundaries. So diffusion in a real film may be many decades faster. The barrier wasn't checked apart from the other terms. In tests, a final mesh 1.6 times as dense moved 9 barriers by 0.01 eV on average (0.4% of their size, and 0.03 eV at most), and 21 vacancies' formation energies by 0.03 eV on average (1.4% of their size, and 0.13 eV at most). Cells of twice the size moved 14 barriers by 0.09 eV on average (3.0% of their size, and 0.39 eV at most), and 12 vacancies' formation energies by 0.07 eV on average (2.3% of their size, and 0.29 eV at most). VASP in our DFT code's place moved 7 barriers by 0.01 eV on average (0.3% of their size, and 0.02 eV at most), and 4 vacancies' formation energies by 0.01 eV on average (0.3% of their size, and 0.02 eV at most). The search can miss a lower path or form. Of 53 routes that a test searched again, twice as hard and with other potentials, 4 ended with a saddle or a resting form over 0.1 eV lower, and 2 with one that much higher, by up to 23% of the barrier. Binding energies are less sure in proportion. The denser mesh moved 7 of them by 0.03 eV on average (9% of their size, and 0.06 eV at most), and the larger cells moved 10 by 0.04 eV (10%, and 0.14 eV at most).", "host": {"name": "RhAl", "structure": "CsCl type", "space_group": "Pm-3m (221)", "r²SCAN lattice constants, Å": [2.979, 2.979, 2.979], "r²SCAN bulk modulus, GPa": 213, "supercell": "108 sites, at least 12.64 Å from their images", "formation energy, eV per atom": {"r²SCAN": -1.16, "PBEsol": -1.09, "RPBE": -1.06, "optB86b-vdW": -1.07}, "r²SCAN mean Bader charges, e": {"Rh": -2.15, "Al": 2.15}, "r²SCAN chemical potentials, in eV from the pure elements'": {"Rh-rich (where Al vacancies cost nothing)": {"Rh": -0.2, "Al": -2.13}, "Al-rich (where Rh vacancies cost nothing)": {"Rh": -1.98, "Al": -0.34}}}, "values": {"migration barrier, eV": {"r²SCAN": 2.8, "PBEsol": 2.9, "RPBE": 2.56, "optB86b-vdW": 2.72}, "vacancy's formation energy, eV": {"against pure Al": {"r²SCAN": 2.13, "PBEsol": 2.22, "RPBE": 1.89, "optB86b-vdW": 2.02}, "Rh-rich (where Al vacancies cost nothing)": {"r²SCAN": 0.0, "PBEsol": 0.05, "RPBE": 0.0, "optB86b-vdW": 0.0}, "Al-rich (where Rh vacancies cost nothing)": {"r²SCAN": 1.78, "PBEsol": 1.98, "RPBE": 1.59, "optB86b-vdW": 1.73}}, "activation energy with equilibrium vacancies, eV": {"Rh-rich (where Al vacancies cost nothing)": {"r²SCAN": 2.81, "PBEsol": 2.9, "RPBE": 2.56, "optB86b-vdW": 2.72}, "Al-rich (where Rh vacancies cost nothing)": {"r²SCAN": 4.59, "PBEsol": 4.82, "RPBE": 4.13, "optB86b-vdW": 4.41}}, "binding energy of the lowest pair, eV": {"r²SCAN": 0.0, "PBEsol": 0.07, "RPBE": 0.01, "optB86b-vdW": 0.03}, "activation energy at a fixed concentration of vacancies, eV": {"r²SCAN": 2.81, "PBEsol": 2.83, "RPBE": 2.54, "optB86b-vdW": 2.68}, "r²SCAN binding energy of a pair 5.16 Å apart, eV": 0.0, "the path's highest hop that moves the guest": {"in which": "the guest moves 2.83 Å", "its top over the lowest pair, eV": {"r²SCAN": 2.8, "PBEsol": 2.9, "RPBE": 2.56, "optB86b-vdW": 2.72}}, "directions": "That barrier is for travel in all three dimensions.", "agreement": "r²SCAN, PBEsol, RPBE and optB86b-vdW put the migration barrier from 2.56 to 2.90 eV, a spread of 12% of r²SCAN's value."}, "rates": {"about": "Each is log₁₀ of a rate in s⁻¹, as ν exp(−E/kT) with that functional's energy. ν is 5.5 THz, the frequency in a sine-shaped well of the limiting hop's r²SCAN height, length and mass. That leaves out the entropy and the number of equivalent hops, which can add two or more decades, and an error of 0.1 eV is 0.75 decades at 400 °C.", "one pair's passages over the highest saddle": {"100 °C": {"r²SCAN": -25.1, "PBEsol": -26.5, "RPBE": -21.8, "optB86b-vdW": -23.9}, "400 °C": {"r²SCAN": -8.3, "PBEsol": -9.0, "RPBE": -6.4, "optB86b-vdW": -7.6}, "800 °C": {"r²SCAN": -0.4, "PBEsol": -0.9, "RPBE": 0.7, "optB86b-vdW": -0.0}}}, "the lowest form, in r²SCAN": {"form": "The guest is on a site of Al, 0.04 Å from its centre. Empty site: Al (5.1 Å from the guest).", "guest's nearest atoms' distances, Å": {"Rh": [2.58, 2.61, 2.61, 2.61, 2.63, 2.63, 2.63, 2.65], "Al": [2.94, 2.94, 2.94, 2.97, 2.98, 2.98]}, "guest's Bader charge, e": 1.13, "guest's Bader volume, Å³": 9.6, "guest's moment, μB": 1.8, "relaxation volume, Å³": -4.1, "atoms around the guest (x y z from it, Å)": "Rh 1.49 -1.49 1.49; Rh 1.49 1.54 1.49; Rh 1.49 -1.49 -1.54; Rh -1.54 -1.49 1.49; Rh -1.53 1.53 1.49; Rh -1.53 -1.49 -1.53; Rh 1.49 1.53 -1.53; Rh -1.53 1.53 -1.53; Al -0.01 0.01 2.94; Al -0.01 -2.94 -0.01; Al 2.94 0.01 -0.01; Al -0.02 2.97 -0.02; Al -0.02 0.02 -2.98; Al -2.98 0.02 -0.02"}, "the highest saddle, in r²SCAN": {"on a hop in which": "the guest moves 2.83 Å", "guest's nearest atoms' distances, Å": {"Rh": [2.35, 2.35, 2.35, 2.36]}, "guest's Bader charge, e": 1.16, "guest's Bader volume, Å³": 11.5, "guest's moment, μB": 1.86, "relaxation volume, Å³": 2.7, "atoms around the guest (x y z from it, Å)": "Rh -1.67 0.00 1.65; Rh 1.67 0.00 1.65; Rh -1.66 0.00 -1.67; Rh 1.67 0.00 -1.67; Al 0.00 1.48 2.94; Al 0.00 -1.48 2.94; Al -2.95 1.48 -0.01; Al -2.95 -1.48 -0.01; Al 2.95 -1.48 -0.01; Al 2.95 1.48 -0.01; Al 0.00 1.48 -2.96; Al 0.00 -1.48 -2.96"}, "path": {"about": "Energies here are r²SCAN's with the quicker settings, over form A, which is the lowest with the final ones. These hops can be repeated without end, and each round advances the guest by 1.72 Å along [1 1 1] on average.", "forms": {"A": {"energy, eV": 0.0, "form": "The guest is on a site of Al, 0.04 Å from its centre. Empty site: Al (5.1 Å from the guest)."}, "B": {"energy, eV": 0.06, "form": "The guest is on a site of Al, 0.03 Å from its centre. Empty site: Al (4.2 Å from the guest)."}, "C": {"energy, eV": 0.2, "form": "The guest is on a site of Al, 0.07 Å from its centre. Empty site: Al (2.9 Å from the guest)."}}, "hops": [{"from": "A", "to": "B", "in which": "an atom of Al moves 2.88 Å", "top, eV": 2.26}, {"from": "B", "to": "C", "in which": "an atom of Al moves 2.86 Å", "top, eV": 2.19}, {"from": "C", "to": "C", "in which": "the guest moves 2.83 Å", "top, eV": 2.76}, {"from": "C", "to": "B", "in which": "an atom of Al moves 2.86 Å", "top, eV": 2.19}, {"from": "B", "to": "A", "in which": "an atom of Al moves 2.88 Å", "top, eV": 2.26}]}, "run_times": ["r²SCAN relaxation of the perfect supercell, in our DFT code (108 atoms): 87 s on 16 vCPUs (AMD EPYC).", "r²SCAN single points at the full cutoff, on the fine mesh with a search for lower electronic states, and on the coarse mesh, in our DFT code, 6 runs (107 to 108 atoms): 35 to 94 s each on one H100.", "single points in PBEsol, RPBE, optB86b-vdW, in our DFT code, 4 runs (107 to 108 atoms): 9 to 66 s each on one H100.", "relaxations of a reference crystal or molecule in each functional, in our DFT code, 8 runs (1 to 2 atoms): 5 to 16 s each on 8 vCPUs (AMD EPYC).", "a search for forms and paths with the learned potential PET-OMat-S 1.0, which only proposes structures (107 atoms): 722 s on 8 vCPUs (AMD EPYC).", "a stretch of the search for the lowest path, which is many r²SCAN relaxations and elastic bands, in our DFT code (107 atoms): 194 s on one H100.", "a search for single sites' forms with the learned potential PET-OMat-S 1.0, which only proposes structures, 2 runs (107 to 108 atoms): 42 to 154 s each on 4 vCPUs (AMD EPYC, Intel Xeon).", "r²SCAN relaxations of one site, in our DFT code, 2 runs (107 to 108 atoms): 57 to 262 s each on 8 vCPUs (AMD EPYC, AMD EPYC 9755)."]}